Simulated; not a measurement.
{"formula": "SrGa2O4", "space_group": "P2_1/c", "property": "relaxed structure and ground state", "method": {"name": "r²SCAN+D3", "program": "dft", "in_general": "The crystal is relaxed with density functional theory in a plane-wave PAW code, using r²SCAN+D3, with spin. That is r²SCAN, a meta-GGA functional, with the D3(BJ) correction for dispersion forces. DFT starts from a learned potential's guess (PET-MAD or PET-OMat) where that lies near the starting structure, and from the starting structure too where the guess goes far. A few collinear magnetic orders are tried wherever a moment survives, and the relaxation keeps the starting symmetry unless such an order lowers it. All this is at 0 K, for perfectly ordered crystals, without zero-point energy, spin–orbit coupling or a Hubbard U. D3 adds an attraction between pairs of atoms, whose strength goes by their elements and their numbers of neighbours. It is used with Becke–Johnson damping and without its three-body term. D4 has one, but its pair terms differ too, since they depend on charges and have other fitted numbers. In the binding between layers, chains or molecules, that difference outweighed the triples in about half of 38 crystals that we compared. For some elements the pairs' strength can change abruptly with the number of neighbours, which put steps of up to 75 meV per atom in the energies of their measured crystals as we scaled the cells. Such steps turned up with Cr, Mn, Fe, Co, Ni, Ge, Mo, Tc, Ru, Pd, In, Sn, W, Re, Tl and Pb, though seldom with some of them."}, "values": {"volume_Å3_per_atom": 14.18, "density_g_per_cm3": 4.87, "formation_energy_eV_per_atom": -2.492, "band_gap_eV": 3.88, "least_direct_gap_eV": 3.88, "magnetic_order": "none"}, "structure": {"cell": {"a": 8.34, "b": 8.955, "c": 10.661, "beta": 93.96}, "sites": [["Sr", "4e", 0.0056, 0.2106, 0.369], ["Sr", "4e", 0.4633, 0.7363, 0.1519], ["Ga", "4e", 0.1775, 0.0549, 0.1403], ["Ga", "4e", 0.221, 0.5646, 0.3699], ["Ga", "4e", 0.294, 0.1084, 0.621], ["Ga", "4e", 0.3038, 0.5947, 0.8904], ["O", "4e", 0.0221, 0.0131, 0.8199], ["O", "4e", 0.1507, 0.2434, 0.0766], ["O", "4e", 0.2158, 0.5641, 0.042], ["O", "4e", 0.225, 0.7499, 0.2924], ["O", "4e", 0.2604, 0.5867, 0.5397], ["O", "4e", 0.2826, 0.0798, 0.2987], ["O", "4e", 0.3543, 0.0572, 0.7856], ["O", "4e", 0.4903, 0.1622, 0.5664]], "relaxed_in": "r²SCAN+D3", "starting_structure": "a calculated one from the Materials Project", "before_relaxation": {"space_group": "P2_1/c", "cell": {"a": 8.396, "b": 9.012, "c": 10.71, "beta": 94}, "sites": [["Sr", "4e", 0.0044, 0.2119, 0.3685], ["Sr", "4e", 0.4641, 0.7375, 0.1508], ["Ga", "4e", 0.1777, 0.056, 0.1397], ["Ga", "4e", 0.2207, 0.5647, 0.3697], ["Ga", "4e", 0.2938, 0.1075, 0.6202], ["Ga", "4e", 0.3044, 0.5945, 0.8899], ["O", "4e", 0.0214, 0.0114, 0.8202], ["O", "4e", 0.1514, 0.244, 0.0754], ["O", "4e", 0.2165, 0.5652, 0.0418], ["O", "4e", 0.2265, 0.7496, 0.2922], ["O", "4e", 0.2607, 0.5858, 0.5396], ["O", "4e", 0.2828, 0.0796, 0.2981], ["O", "4e", 0.3519, 0.0588, 0.7857], ["O", "4e", 0.49, 0.1609, 0.5663]]}}, "notes_on_the_results": {"notes": ["Relaxed SrGa₂O₄: space group P2_1/c, 56 atoms in the primitive cell, 14.18 Å³ per atom, 4.87 g/cm³", "Neighbours: Sr1 has 7 O at 2.48 to 3.08 Å [2 more O at 3.43 to 3.48 Å]. Sr2 has 8 O (6 at 2.46 to 2.77 and 2 at 3.14 to 3.15 Å) [1 more O at 3.69 Å]. Ga1, Ga2, Ga3 and Ga4 have 4 O at 1.83 to 1.86 Å [GaO₄ tetrahedron, angles 100 to 124°]. O1, O3, O4 and O6 have 2 Ga at 1.83 to 1.86 Å (112 to 128° apart) and 2 Sr at 2.51 to 2.84 Å. O2 has 2 Ga at 1.83 Å (121° apart) and 1 Sr at 2.48 Å. O5, O7 and O8 have 2 Ga at 1.83 to 1.85 Å (117 to 132° apart) and 2 Sr (1 at 2.46 to 2.55 and 1 at 3.08 to 3.15 Å). The shortest Ga–Ga distance is 3.06 Å, Sr–Ga 3.23 Å and Sr–Sr 3.91 Å.", "Formation energy: −2.492 eV per atom, from fcc Sr (space group Fm-3m, ferromagnetic in r²SCAN+D3, unlike the real metal; the moments lower it by about 8 meV per atom), α-Ga (space group Cmce) and O₂ molecules.", "Magnetism: no moments survive from a start with parallel spins.", "Band gap (r²SCAN+D3): 3.88 eV, direct, at Γ."]}, "run_times": {"this_calculation": ["The learned potential PET-MAD, first guess at the structure, which DFT may not use (56 atoms): 24 s on 4 vCPUs (Intel Xeon).", "r²SCAN+D3 single point, 2 runs (56 atoms): 18 s (54 k-points) and 25 s (12 k-points, spin-polarised) on 16 vCPUs (AMD EPYC).", "r²SCAN+D3 relaxation (56 atoms, 12 k-points, 5 steps): 21 s on 16 vCPUs (AMD EPYC).", "r²SCAN+D3 single point with band energies, 2 runs (56 atoms, 12 k-points): 9 s (bands at 5 k-points) and 55 s (bands at 59 k-points) on 16 vCPUs (AMD EPYC).", "s-dftd3, D3 dispersion energies at several volumes (56 atoms): 1 s on 4 vCPUs (AMD EPYC).", "Together these used 36 vCPU-minutes."]}}